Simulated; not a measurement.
{"formula": "Rb2Li3AlO4", "space_group": "Ibam", "property": "band gap under pressure", "method": {"name": "r²SCAN, from cells of slightly less and more volume with the shape and atoms relaxed, at 0 K", "program": "dft", "known_error": "In our tests of r²SCAN on nine mostly stiff crystals without moments, the gap's dE/d ln V was on average 1.0 eV from the measured one and its dE/dP 7 meV per GPa, though a soft crystal's error per GPa can be many times that."}, "notes": ["The remaining notes are on the crystal's structure and ground state.", "The gap in r²SCAN is typically 20 to 30% too narrow, by our tests."], "values": {"gap_slope_with_pressure_meV_per_GPa": 151, "gap_slope_with_log_volume_eV": -7.93, "least_direct_gap_slope_with_log_volume_eV": -8.39, "hydrostatic_bulk_modulus_GPa": 52.4}, "structure": {"cell": {"a": 4.848, "b": 9.602, "c": 11.352}, "sites": [["Rb", "8j", 0.2311, 0.1298, 0], ["Li", "4a", 0, 0, 0.25], ["Li", "8g", 0, 0.239, 0.25], ["Al", "4b", 0.5, 0, 0.25], ["O", "16k", 0.225, 0.3857, 0.1726]], "relaxed_in": "r²SCAN", "starting_structure": "a guess, made by putting other elements into another crystal's structure, and relaxing or resizing it with learned potentials"}, "ground_state": {"method": "r²SCAN", "program": "dft", "energy_above_hull_meV_per_atom": 0, "band_gap_eV": 4.89, "magnetic_order": "none"}, "notes_on_the_results": {"notes": ["With 2% less and more volume (steps of 0.02 in ln V), and the shape and atoms relaxed, the pressure changes by +1.10 and −1.00 GPa, which is a bulk modulus of 52.4 GPa. Each 1% of volume changes a by 0.27%, b by 0.27% and c by 0.46%.", "The r²SCAN gap changes by +159 meV when squeezed and by −158 meV when stretched, so dE/d ln V is −7.93 eV and dE/dP is 151.4 meV per GPa.", "The least direct gap changes by +169 meV when squeezed and by −167 meV when stretched, so its dE/d ln V is −8.39 eV and its dE/dP is 160.2 meV per GPa."]}, "run_times": {"this_property": ["r²SCAN relaxation in a fixed cell, 6 runs (20 atoms, 144 k-points): from 14 s (1 step) to 35 s (5 steps) on 16 vCPUs (Intel Xeon), summing to 2.0 min.", "r²SCAN single point with band energies, 3 runs (20 atoms, 45 k-points, bands at 48 k-points): 10 to 14 s each on 16 vCPUs (Intel Xeon), summing to 36 s.", "Together these used 42 vCPU-minutes."]}}